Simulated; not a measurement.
{"step": "Ta(CH3O)2(NH2)* → Ta(CH3O)(NH2)* + CH3O*", "face": "ε-TaN(10-11)", "about": "Part of a network of reactions for the thermal atomic layer deposition of TaN on itself. The slab was cut from the crystal at rev-vdW-DF2's lattice (a = 5.210, c = 2.913 Å), and is 9.2 Å thick, with its lowest 58% of atoms held and N outermost. In rev-vdW-DF2 it had the lowest surface energy of 12 endings with the film's own formula, of 4 low-index faces that aren't polar, each in its smallest cell. In rev-vdW-DF2's tests of this slab with Cl, CO and an adatom, a finer k-mesh than the energies' moved an energy of adsorption by up to 0.02 eV (0.7%), a wider cell (where the site was the same) by 0.006 eV (0.3%), and more held layers by 0.03 eV (1.1%), where the percentages are of those energies' mean size. Vibrations are taken on a rigid slab, so by the reduced mass the stretch of a bond to one of its N, other than H's, can be a quarter or more too low. The film is taken to be this form of the crystal, though it may grow in another, or be amorphous.", "method": "Plane-wave PAW DFT in our DFT code. rev-vdW-DF2 made the structures and vibrations, from starts that learned potentials proposed, and r²SCAN+rVV10, optB88-vdW and RPBE are single points on those structures. optB88-vdW is close kin to rev-vdW-DF2, so their agreement shows little, and RPBE has no dispersion, so it binds large fragments too weakly. A star marks what is adsorbed. Each fragment is alone in its cell on a clean face, where a film that grows is crowded and rough. Energies are electronic, with no zero-point energy unless they say so. The slab is Ta48N48, with its lowest 56 atoms held, in a cell of 1.12 nm² by 27.5 Å, with a dipole correction. Its k-mesh is 2×2 shifted for structures and 3×3 shifted for energies, which are extrapolated from a Gaussian smearing of 0.2 eV. Each energy had a search for lower electronic states. rev-vdW-DF2's also tested for a magnet, and the other methods have spin only where it found one. Wavenumbers are with the slab held still, so by the reduced mass the stretch of a bond to one of its atoms is too low, by up to about half where that atom is much the lighter. Reactants and products are each at their lowest found, and apart, from runs that aren't among those timed here. Atoms count as bonded within 1.22 times the sum of their covalent radii plus 0.1 Å, and hollows of different stacking aren't told apart.", "search": "The learned potential PET-MAD began 18 scans and 40 guesses with the bonds half made, and refined the lowest, which it also tried at 24 other places. Another learned potential climbed from 32 copies of the lowest tops. DFT tried 3 of the lowest paths, and a lower one may exist. Moves between sites and conformers are taken to be faster than the step. One calculator jumped between all these structures, which is the likely cause of any warning on its trajectory's energy.", "known_errors": ["Against 15 barriers of small molecules on Ru, Rh, Ir and NiAl, derived from measurements (three are those of functionals that match molecular beams, one of them RPBE), the mean absolute error was 0.41 eV (46% of the mean size) in rev-vdW-DF2, 0.50 (55%) in r²SCAN+rVV10, 0.35 (39%) in optB88-vdW and 0.16 (18%) in RPBE. On average rev-vdW-DF2 put the 7 from the gas 0.56 eV (77%) too low, the 5 splittings on the surface 0.29 eV (31%) too low and the 3 recombinations 0.28 eV (22%) too high. In rev-vdW-DF2, 29 differences between them of over 0.2 eV (0.87 on average) were 58% off, and 86% had the right sign. So rev-vdW-DF2 missed our pass mark (0.2 eV and 25%, with differences under 50% off and 85% right in sign). RPBE met it. Trends between faces are barely tested. No measured case had a halogen, a precursor or a large ligand, or was on Mo or a silicide.", "In all 26 whole reactions that were checked against tabulated enthalpies (of metal halides, carbonyls and RuO₄), all four methods put the way from the gaseous precursor to the film too far uphill, by a mean 1.6 to 1.9 eV a molecule (47% to 57% of the mean size). Their spread doesn't show this error, and how it's shared among the steps is unknown.", "A random 162 steps were searched again on PET-MAD alone, about three times as hard and from another seed. In rev-vdW-DF2 its top was over 0.1 eV lower (about 14% of a typical barrier) in 24, and that much higher in 11. Only 10 of the lower ones were converged saddles that lead to the products, and those were at most 0.5 eV lower.", "As a test of the program alone, VASP made r²SCAN+rVV10 single points on the same structures for 1099 steps of smaller fragments without spin. Its barriers differed from our DFT code's by a mean 0.004 eV (0.6% of their mean size), and by at most 0.03."], "outcome": "The top is a saddle that was converged on DFT's forces, with a negative curvature along its mode. DFT relaxations from its two sides gave the structures before and after it. Those could stop at 0.05 eV/Å, so either may be a shelf and no true minimum.", "top_above_the_reactants_eV": {"rev-vdW-DF2": 0.53, "r²SCAN+rVV10": 0.53, "optB88-vdW": 0.52, "RPBE": 0.38, "range": "0.15 eV, 31% of their mean size (0.01 eV without RPBE)"}, "reaction_energy_eV": {"rev-vdW-DF2": -0.38, "r²SCAN+rVV10": -0.37, "optB88-vdW": -0.37, "RPBE": -0.42, "range": "0.05 eV, 13% of their mean size (0.01 eV without RPBE)", "signs": "agree"}, "rates": {"about": "By transition-state theory, at kT/h over the highest in free energy of the top and the two sides, with no tunnelling, diffusion or count of equivalent paths. Where two fragments meet, a constant is per site, and is to be multiplied by both coverages. The adsorbate's atoms vibrate harmonically on a rigid slab, with imaginary modes and those under 50 cm⁻¹ raised to that, which understates the entropy of what is loosely bound.", "°C": [200, 300, 400], "forward": {"rev-vdW-DF2_zero_point_change_to_the_top_eV": -0.04, "rev-vdW-DF2_prefactor_over_the_top_at_300_°C_per_s": "2.0e+13", "log10_rate_constant_per_s": {"rev-vdW-DF2": [8.0, 9.0, 9.7], "r²SCAN+rVV10": [8.0, 9.0, 9.7], "optB88-vdW": [8.1, 9.1, 9.7], "RPBE": [9.6, 10.3, 10.8], "range": [1.6, 1.3, 1.1], "range_without_RPBE": [0.1, 0.1, 0.0]}}, "backward": {"rev-vdW-DF2_zero_point_change_to_the_top_eV": -0.02, "rev-vdW-DF2_prefactor_over_the_top_at_300_°C_per_s": "4.4e+12", "log10_rate_constant_per_s": {"rev-vdW-DF2": [3.1, 4.8, 6.0], "r²SCAN+rVV10": [3.3, 5.0, 6.1], "optB88-vdW": [3.4, 5.0, 6.2], "RPBE": [4.3, 5.8, 6.8], "range": [1.2, 1.0, 0.8], "range_without_RPBE": [0.3, 0.2, 0.2]}}}, "in_rev-vdW-DF2": {"apart": {"Ta(CH3O)2(NH2)*": "Ta to 2 N and 4 Ta; O to 1 Ta; N to 1 Ta", "Ta(CH3O)(NH2)*": "Ta to 2 N and 4 Ta; N to 1 Ta", "CH3O*": "O to 2 Ta"}, "along_the_path": {"before": {"eV_against_the_top_on_the_structures_mesh": -0.52, "parting_Ta1–O6_Å": 2.12, "bonded": "Ta to 2 N and 4 Ta; O to 1 Ta; N to 1 Ta"}, "top": {"eV_against_the_top_on_the_structures_mesh": 0.0, "parting_Ta1–O6_Å": 3.1, "bonded": "Ta to 2 N and 4 Ta; O to 1 Ta; N to 1 Ta"}, "after": {"eV_against_the_top_on_the_structures_mesh": -0.87, "parting_Ta1–O6_Å": 4.32, "bonded": "Ta to 2 N and 4 Ta; O to 2 Ta; N to 1 Ta"}}, "at_the_top": {"bonds_to_the_slab_Å": {"Ta1–N(s)": [1.99, 2.1], "Ta1–Ta(s)": [2.82, 3.1, 3.14, 3.37], "O6–Ta(s)": [2.0], "N12–Ta(s)": [2.17]}, "own_bonds_Å": {"C2–O6": 1.42, "Ta1–O11": 1.9, "C7–O11": 1.41, "Ta1–N12": 2.16}, "bader_charge_e": 0.11, "bader_charges_e": {"Ta1": 1.85, "C2": 0.49, "O6": -1.15, "C7": 0.54, "O11": -1.16, "N12": -1.29}, "work_function_eV": {"clean": 4.28, "with_it": 3.32}, "d_band_centre_of_the_bonded_atoms_when_clean_eV": 0.95, "largest_move_of_a_slab_atom_Å": 0.16, "wavenumbers_cm-1": "95i 22 47 53 92 100 115 126 137 171 187 199 208 283 401 433 484 490 597 695 782 1022 1120 1134 1136 1137 1145 1398 1428 1433 1438 1441 1443 1461 2884 2906 2945 2967 2969 2976 3320 3443", "structure_Å": "Ta1 0.00 0.00 1.08; C2 0.71 3.53 2.33; H3 -0.28 4.00 2.21; H4 0.66 2.78 3.15; H5 1.45 4.29 2.61; O6 1.11 2.89 1.12; C7 -1.56 0.31 3.91; H8 -2.62 0.29 3.59; H9 -1.32 1.31 4.30; H10 -1.42 -0.42 4.72; O11 -0.72 -0.01 2.83; N12 2.08 0.25 1.59; H13 2.36 1.17 1.96; H14 2.49 -0.48 2.18; Ta(s) -1.54 0.23 -1.28; Ta(s) 0.44 -2.44 -0.85; Ta(s) 0.39 2.81 -0.74; N(s) 0.56 0.75 -0.81; Ta(s) 2.68 0.08 -0.48; N(s) -1.09 -1.36 0.13"}}, "run_times": ["a search for a fragment's poses with the learned potential PET-MAD (110 atoms): 1,420 s on 16 vCPUs (Intel Xeon).", "a search for a step's saddles with the learned potential PET-MAD (110 atoms): 698 s on 16 vCPUs (AMD EPYC).", "rev-vdW-DF2 search for a saddle and its ends in our DFT code, with the learned potential PET-MAD choosing the steps, 2 runs (110 atoms): 1,600 to 3,329 s each on 16 vCPUs (AMD EPYC).", "rev-vdW-DF2 relaxation of a slab in our DFT code (96 atoms): 72 s on 16 vCPUs (AMD EPYC).", "rev-vdW-DF2 single point on a slab in our DFT code, with a search for lower electronic states, 3 runs (96 to 110 atoms): 88 to 1,008 s each on 16 vCPUs (AMD EPYC, Intel Xeon).", "r²SCAN+rVV10 single point on a slab in our DFT code, with a search for lower electronic states, 2 runs (96 to 110 atoms): 280 to 398 s each on 16 vCPUs (AMD EPYC).", "optB88-vdW single point on a slab in our DFT code, with a search for lower electronic states, 2 runs (96 to 110 atoms): 127 to 150 s each on 16 vCPUs (AMD EPYC, Intel Xeon).", "RPBE single point on a slab in our DFT code, with a search for lower electronic states, 2 runs (96 to 110 atoms): 103 to 123 s each on 16 vCPUs (AMD EPYC, Intel Xeon).", "searches for saddles and their ends with a learned potential, and not DFT (110 atoms): 35 s on one shared H100.", "rev-vdW-DF2 force constants of an adsorbate by finite differences in our DFT code, 3 runs (110 atoms): 735 to 2,120 s each on 16 vCPUs (AMD EPYC, Intel Xeon)."]}